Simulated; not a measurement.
{"formula": "Nd3MnAlS7", "space_group": "P6_3", "property": "Bader charges", "method": {"name": "r²SCAN, with Bader's analysis of the density", "program": "our DFT code", "known_error": "In our tests on ten compounds of lanthanides with 4f in the core, our DFT code's charge on the lanthanide was 0.03 to 0.08 e higher than VASP's, and no other element's differed by more."}, "notes": ["Sites are numbered by element in the order of the structure's list, and are given only where an element's atoms differ by 0.05 e or more.", "A Bader charge is not an oxidation state: in a salt it's usually smaller, and in an alloy it also counts how the atoms share the space.", "Our own script averages the atoms' charges, and gives any maximum of the density on a bond between two like atoms of a non-metal or metalloid to those atoms.", "The remaining notes are on the crystal's structure and ground state.", "Nd is calculated as trivalent, with its 4f electrons held in the core, so their moment and levels are left out. Its PAW file is pslibrary's, regenerated with an added f projector that was set by agreement with VASP.", "r²SCAN can choose the wrong magnetic order, or give one to a crystal that really has none."], "caution": "The crystal's structure or ground state is in some doubt; see the notes after the results.", "values": {"mean_charges_e": {"Nd": 1.99, "Mn": 1.21, "Al": 2.36, "S": -1.36}, "charges_of_unlike_sites_e": {"S1": -1.43, "S2": -1.3, "S3": -1.41}, "mean_basin_volumes_Å3": {"Nd": 18.9, "Mn": 10.9, "Al": 4.9, "S": 27.7}}, "structure": {"cell": {"a": 10.009, "c": 6.146}, "sites": [["Nd", "6c", 0.1466, 0.3774, 0], ["Mn", "2a", 0, 0, 0.3016], ["Al", "2b", "1/3", "2/3", 0.4213], ["S", "2b", "1/3", "2/3", 0.783], ["S", "6c", 0.0951, 0.2373, 0.565], ["S", "6c", 0.0981, 0.5776, 0.2735]], "relaxed_in": "r²SCAN", "starting_structure": "a calculated one from the Materials Project"}, "ground_state": {"method": "r²SCAN", "program": "our DFT code", "energy_above_hull_meV_per_atom": 0, "magnetic_order_without_4f_moments": "antiferromagnetic"}, "notes_on_the_results": {"notes": ["The remaining notes are on the crystal's structure and ground state.", "Without a U, the gap in r²SCAN of a compound with moments on an open d shell can be several times too narrow."]}, "run_times": {"this_property": ["Our DFT code, r²SCAN single point with Bader charges (24 atoms, 96 k-points, spin-polarised): 41 s on 16 vCPUs (AMD EPYC)."]}}